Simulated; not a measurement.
{"formula": "LiTbGe", "space_group": "P-62m", "property": "Seebeck coefficient against doping and temperature", "of": {"carriers": "electrons"}, "method": {"name": "Boltzmann equation at a constant relaxation time, on r²SCAN's bands with spin–orbit coupling", "program": "VASP 6.6.1 and BoltzTraP2 26.3.1", "known_error": "In our tests on six undoped semimetals at 300 K, it had the wrong sign in four, and missed the measured coefficients by 9 to 177 μV/K. In later tests with our DFT code on ScAs and WSi₂, whose bands overlap by over 1 eV, it had the right signs, and missed their small coefficients by up to 7 μV/K. Our only test on a doped crystal whose bands overlap by over 0.1 eV in r²SCAN was Cu₃SbSe₄, which is really a semiconductor, and there it missed measured coefficients by up to 340 μV/K."}, "notes": ["The bands are VASP's, with its own PAW files, since our DFT code can't give spin–orbit coupling with the PAW files that we made to hold 4f in the core. So their gap without the coupling can differ from the ground state's.", "BoltzTraP2 interpolated the bands from 274 k-points that symmetry leaves distinct, and misses further points near the edges by about 2 meV.", "Each mass is that of one parabolic band with as many electrons and the same conductivity or Seebeck coefficient. Those are of the electrons alone, and count the undoped crystal's own among them.", "The values without an axis are for grains of all orientations side by side.", "While one sign of carrier conducts, the coefficient depends on how the relaxation time changes with energy, and not on its length. The second set of values has scattering in proportion to the density of states, which in doped crystals missed measurements by more, nearly always falling short, and sometimes had the wrong sign. Among undoped semimetals it had the measured sign in CoSi, NbP, NbAs, TaAs and ScAs, but on r²SCAN's bands not in Fe₂VAl.", "Doping only moves the Fermi level in the static crystal's bands, which is crude at 10²¹ per cm³. Phonon drag and polarons are left out, and whether the crystal can be so doped or so heated isn't calculated.", "The remaining notes are on the crystal's structure and ground state.", "Tb is calculated as trivalent, with its 4f electrons held in the core, so their moment and levels are left out. Its PAW file is pslibrary's, regenerated with an added f projector that was set by agreement with VASP."], "caution": "Some of these results are doubtful; see the notes after them.", "values": {"net_doping_per_cm3": [1e+18, 1e+19, 1e+20, 1e+21], "seebeck_coefficient_microvolt_per_K": {"300 K": [-46, -51, -52, -11], "600 K": [-38, -42, -65, -24], "900 K": [-29, -31, -52, -39]}, "seebeck_coefficient_with_scattering_by_density_of_states_microvolt_per_K": {"300 K": [-74, -70, -23, 11], "600 K": [-63, -62, -42, 11], "900 K": [-54, -53, -44, 11]}, "seebeck_coefficient_by_axis_microvolt_per_K": {"a": {"300 K": [0, -8, -41, 18], "600 K": [20, 15, -28, 16], "900 K": [34, 31, 4, -11]}, "c": {"300 K": [-65, -68, -55, -17], "600 K": [-60, -64, -77, -31], "900 K": [-52, -54, -70, -44]}}, "conductivity_over_relaxation_time_1e18_per_ohm_m_s": {"300 K": [9.9, 10, 18, 56], "600 K": [15, 16, 19, 54], "900 K": [21, 21, 23, 52]}, "conductivity_over_relaxation_time_by_axis_1e18_per_ohm_m_s": {"a": {"300 K": [4.3, 4.3, 6.1, 14], "600 K": [6.4, 6.4, 6.9, 12], "900 K": [8.5, 8.5, 8.5, 12]}, "c": {"300 K": [21, 22, 42, 140], "600 K": [33, 34, 45, 140], "900 K": [46, 47, 53, 130]}}, "undoped_seebeck_coefficient_microvolt_per_K": {"300 K": -45, "600 K": -38, "900 K": -28}, "undoped_seebeck_coefficient_with_scattering_by_density_of_states_microvolt_per_K": {"300 K": -75, "600 K": -63, "900 K": -54}, "undoped_seebeck_coefficient_by_axis_microvolt_per_K": {"a": {"300 K": 1, "600 K": 21, "900 K": 34}, "c": {"300 K": -64, "600 K": -60, "900 K": -52}}, "undoped_conductivity_over_relaxation_time_1e18_per_ohm_m_s": {"300 K": 9.8, "600 K": 15, "900 K": 21}, "undoped_conductivity_over_relaxation_time_by_axis_1e18_per_ohm_m_s": {"a": {"300 K": 4.3, "600 K": 6.4, "900 K": 8.5}, "c": {"300 K": 21, "600 K": 33, "900 K": 46}}, "undoped_carriers_of_each_sign_per_cm3": {"300 K": 3.2e+19, "600 K": 6.9e+19, "900 K": 1.3e+20}, "fermi_level_above_the_conduction_band_bottom_eV": {"300 K": [0.08, 0.08, 0.15, 0.45], "600 K": [0.09, 0.1, 0.15, 0.44], "900 K": [0.11, 0.11, 0.15, 0.43]}, "conductivity_mass_in_electron_masses": {"300 K": [0.11, 0.12, 0.16, 0.5], "600 K": [0.17, 0.17, 0.2, 0.52], "900 K": [0.24, 0.24, 0.26, 0.55]}, "seebeck_mass_in_electron_masses": {"300 K": [0.4, 0.4, 0.42, 0.38], "600 K": [0.44, 0.44, 0.45, 0.4], "900 K": [0.47, 0.47, 0.48, 0.45]}, "highest_power_factor_over_relaxation_time_1e10_W_per_m_K2_s": {"300 K": 5.0, "600 K": 11, "900 K": 13}, "doping_at_that_power_factor_per_cm3": {"300 K": 7e+19, "600 K": 2e+20, "900 K": 4e+20}, "seebeck_coefficient_at_that_power_factor_microvolt_per_K": {"300 K": -57, "600 K": -63, "900 K": -63}, "overlap_of_these_bands_eV": 0.12}, "structure": {"cell": {"a": 7.089, "c": 4.245}, "sites": [["Li", "3f", 0.2328, 0, 0], ["Tb", "3g", 0.5782, 0, 0.5], ["Ge", "1b", 0, 0, 0.5], ["Ge", "2c", "1/3", "2/3", 0]], "relaxed_in": "r²SCAN", "starting_structure": "a calculated one from the Materials Project"}, "ground_state": {"method": "r²SCAN", "program": "our DFT code", "energy_above_hull_meV_per_atom": 0, "magnetic_order_without_4f_moments": "none"}, "notes_on_the_results": {"notes": ["The undoped crystal's own electrons and holes change the coefficient by 10 μV/K or more up to 10¹⁹ per cm³ at 300 K, up to 10²⁰ at 600 K and up to 10²⁰ at 900 K, and the second set's often at heavier doping and lower temperature too. Those values hang on the overlap, and on giving electrons and holes the same relaxation time. r²SCAN can close a real gap. In our DFT code and without spin–orbit coupling, HSE06 gives these bands no gap.", "The bands have an overlap of 0.12 eV, against an overlap of 0.11 eV without spin–orbit coupling. A narrow gap or an overlap can change much with the method, and these results with it. The 4f electrons of Tb are held in the core. That leaves out their moments, which would scatter the carriers, and their levels, which may lie in the gap and trap them.", "Within 0.3 eV of their bottom, the conduction bands have minima at a point near k = (0.15, 0.13, 0) (6 valleys). Here k is in the reciprocal axes of the conventional cell. Valleys with a barrier of under 15 meV between them count as one.", "If the real crystal has a gap, even HSE06 may leave it too narrow or closed, since the structure was relaxed without one, which can move the bonds that set it.", "The undoped values hang on the overlap, and the coefficient above all on the assumption that electrons and holes have the same relaxation time.", "The highest power factor is sought among the dopings of 10¹⁷ to 10²¹ per cm³ that give the coefficient the carriers' own sign, and leave the Fermi level within 0.5 eV of the overlap. At 300, 600 and 900 K its coefficient is under 100 μV/K in size, so the carriers' own conduction of heat would leave a poor thermoelectric.", "The remaining notes are on the crystal's structure and ground state.", "The ground state's bands, in r²SCAN, touch or overlap only slightly, and that functional can close a real gap."]}, "run_times": {"this_property": ["VASP, r²SCAN single point, 3 runs (9 atoms): from 74 s (45 k-points, light settings) to 5.2 min (360 k-points) on 4 vCPUs (AMD EPYC), summing to 8.4 min.", "VASP, r²SCAN single point with band energies (9 atoms, 324 k-points, bands at 315 k-points): 5.0 min on 16 vCPUs (AMD EPYC).", "VASP, r²SCAN+SOC single point with band energies, 4 runs (9 atoms, 360 k-points): from 15 min (bands at 30 k-points) to 39 min (bands at 154 k-points) on 16 vCPUs (AMD EPYC), summing to 94 min.", "BoltzTraP2, band interpolation and Boltzmann transport (9 atoms, 18 bands, 274 irreducible k-points): 20 s on 4 vCPUs (Intel Xeon).", "BoltzTraP2, band interpolation and search for valleys (9 atoms, 18 bands, 274 irreducible k-points): 14 s on 4 vCPUs (Intel Xeon).", "Together these used 27 vCPU-hours."]}}